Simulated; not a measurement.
{"formula": "Sr3Ga3Si", "space_group": "C2/m", "property": "relaxed structure and formation energy", "method": {"name": "r²SCAN", "program": "dft", "known_error": "On alloys and other crystals with few anions or none in our tests, it missed measured formation enthalpies by 0.05 eV per atom and volumes by 1.5% on average. Its competing phases and elements may have used any of our builds. Put on one zero, their energies agreed within 0.13 meV per atom in nine of ten, but about one magnetic run in fifty ended in another state."}, "notes": ["A learned potential took the relaxation's first steps, and DFT finished it. No distortion of lower symmetry was looked for, except any that an order of spins or orbitals brings, so the crystal may be unstable against one.", "The hull is built from a list of measured and predicted phases of these elements, in the same method. Most of those were relaxed by a learned potential and then loosely by DFT, which in a few left the potential's cell as it was.", "The states at the Fermi level are averaged over about 0.1 eV.", "A label such as Sr1 counts that element's sites, in the structure's order.", "The formation energy is relative to fcc Sr (ferromagnetic in r²SCAN, unlike the real metal; the moments lower that metal by about 8 meV per Sr atom), α-Ga and diamond Si.", "Our list of phases has no other structure of this formula, so none was compared."], "values": {"formation_energy_eV_per_atom": -0.464, "energy_above_hull_meV_per_atom": 104, "cohesive_energy_eV_per_atom": 3.12, "band_gap_eV": 0.0, "states_at_fermi_level_per_eV_per_atom": 0.44, "unenhanced_sommerfeld_coefficient_mJ_per_K2_per_mol_of_atoms": 1.04, "density_g_per_cm3": 4.36, "volume_Å3_per_atom": 27.24, "magnetic_order": "none", "dimensions_of_bonding": 3, "is_polar": false, "nearest_neighbours_Å": {"Ga–Si": 2.6, "Ga–Ga": 2.76, "Sr–Si": 3.24, "Sr–Ga": 3.25}, "neighbours": {"Sr1": "4 Si (2 at 3.28, 1 at 3.62 and 1 at 3.90 Å), 7 Ga at 3.28 to 3.59 Å and 3 Sr (1 at 3.52 and 2 at 4.04 Å)", "Sr2": "7 Ga (4 at 3.27, 2 at 3.34 and 1 at 3.54 Å) and 6 Sr at 4.07 to 4.14 Å", "Sr3": "2 Si at 3.24 Å, 6 Ga at 3.25 to 3.54 Å and 6 Sr at 4.04 to 4.17 Å", "Ga1": "3 Si (2 at 2.60 and 1 at 2.61 Å), 6 Sr at 3.25 to 3.59 Å and 2 Ga at 3.31 Å", "Ga2": "2 Ga at 2.76 and 2.78 Å (109° apart) and 7 Sr at 3.26 to 3.54 Å", "Ga3": "1 Si at 2.62 Å, 1 Ga at 2.76 Å (Si–Ga–Ga 110°) and 7 Sr at 3.27 to 3.54 Å", "Si": "4 Ga (2 at 2.60, 1 at 2.61 and 1 at 2.62 Å) and 5 Sr (2 at 3.24, 2 at 3.28 and 1 at 3.62 Å) [1 more Sr at 3.90 Å]"}, "lowest_mixture_of_other_formulas": [{"formula": "SrGa2", "space_group": "P6/mmm", "share_of_atoms": 0.536, "formation_energy_eV_per_atom": -0.602, "structure_is_from": "the Materials Project"}, {"formula": "Sr3Ga2Si2", "space_group": "Immm", "share_of_atoms": 0.25, "formation_energy_eV_per_atom": -0.585, "structure_is_by_analogy": true}, {"formula": "Sr2Si", "space_group": "Pnma", "share_of_atoms": 0.214, "formation_energy_eV_per_atom": -0.463, "structure_is_from": "the Materials Project"}], "energy_above_that_mixture_meV_per_atom": 104}, "structure": {"cell": {"a": 12.151, "b": 4.339, "c": 15.331, "beta": 109.35}, "sites": [["Sr", "4i", 0.0159, 0, 0.3899], ["Sr", "4i", 0.1103, 0, 0.9225], ["Sr", "4i", 0.2401, 0, 0.2345], ["Ga", "4i", 0.3239, 0, 0.4592], ["Ga", "4i", 0.4014, 0, 0.9215], ["Ga", "4i", 0.4685, 0, 0.7661], ["Si", "4i", 0.2846, 0, 0.6164]], "relaxed_in": "r²SCAN", "before_relaxation": {"source": "a calculated one from the Alexandria database", "space_group": "C2/m", "cell": {"a": 12.139, "b": 4.388, "c": 15.431, "beta": 109.27}, "sites": [["Sr", "4i", 0.016, 0, 0.3886], ["Sr", "4i", 0.1112, 0, 0.9226], ["Sr", "4i", 0.2398, 0, 0.2347], ["Ga", "4i", 0.327, 0, 0.4595], ["Ga", "4i", 0.4008, 0, 0.9216], ["Ga", "4i", 0.4694, 0, 0.766], ["Si", "4i", 0.2841, 0, 0.6159]]}}, "notes_on_the_results": {"notes": ["No moments survive from a start with parallel spins."]}, "run_times": {"relaxation_and_ground_state": ["The learned potential PET-MAD, first guess at the structure, which DFT may not use (14 atoms): 12 s on 4 vCPUs (AMD EPYC).", "r²SCAN single point (14 atoms, 36 k-points, spin-polarised): 19 s on 4 vCPUs (AMD EPYC).", "r²SCAN single point, 3 runs (14 atoms): from 8 s (108 k-points, light settings) to 14 s (108 k-points, spin-polarised, light settings) on 16 vCPUs (AMD EPYC), summing to 34 s.", "r²SCAN relaxation (14 atoms, 120 k-points, 8 steps): 23 s on 16 vCPUs (AMD EPYC).", "r²SCAN single point with band energies (14 atoms, 144 k-points, bands at 183 k-points): 30 s on 16 vCPUs (AMD EPYC).", "Together these used 25 vCPU-minutes."]}}